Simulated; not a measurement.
{"formula": "CuN3", "space_group": "I4_1/amd", "property": "the electronic and static permittivities, Born charges and optical vibrations at Γ", "method": {"name": "the dielectric response, starting from the crystal as relaxed in r²SCAN+D4", "program": "our DFT code", "run_in": "r²SCAN+D4", "as_run": ["Our DFT code calculated the response to a field by perturbation theory in r²SCAN, and the vibrations at Γ from displacements in r²SCAN+D4, for the relaxed crystal."], "by_quantity": ["birefringence: r²SCAN, of the electrons alone, at long wavelengths; in size", "electronic permittivity: r²SCAN", "refractive index: r²SCAN, of the electrons alone, at long wavelengths"], "in_general": "Perturbation theory gives the electronic permittivity and, except in most magnets, the Born charges. Where it can't take the ground state's functional, another stands in. Harmonic vibrations give the ions' part. Against measurements, r²SCAN's electronic permittivity was typically 5% off (HSE06's 2%), at worst 31% high or 66% low, and the top frequency 3%. Across 120 crystals, r²SCAN's static permittivity was typically 4% off below 20, and 21% above. Our DFT code gives the electrons' response and force constants. A repeat uses VASP. Our own scripts take slopes where runs give only forces or Berry phases, impose symmetry and sum rules, find the modes, and apply Gonze and Lee's formulas.", "caveats": ["In our tests r²SCAN's ε∞ was 7% above measurement in GaAs, but 29% in Cu₂O, whose band edge has d states."]}, "notes": ["Our DFT code calculated the response to a field by perturbation theory in r²SCAN, and the vibrations at Γ from displacements in r²SCAN+D4, for the relaxed crystal."], "caution": "Some of these results are doubtful; see the notes after them.", "structure": {"origin_choice": 2, "cell": {"a": 8.048, "c": 5.791}, "sites": [["Cu", "8c", 0, 0, 0], ["N", "8d", 0, 0, 0.5], ["N", "16h", 0, 0.0626, 0.6837]], "relaxed_in": "r²SCAN+D4", "starting_structure": "a measured one from the Crystallography Open Database"}, "values": {"electronic_permittivity": "6.31 (in r²SCAN)", "static_permittivity": null, "refractive_index": "2.512 (in r²SCAN)", "birefringence": "0.975 (in r²SCAN)", "lowest_optical_vibration_at_Γ_in_cm⁻¹": -134, "highest_vibration_at_Γ_without_the_longitudinal_shift_in_cm⁻¹": 2154, "highest_vibration_at_Γ_with_the_longitudinal_shift_in_cm⁻¹": 2221}, "notes_on_the_results": {"notes": ["Electronic permittivity ε∞, with the ions held: 4.60 in the plane of a and b and 9.73 along c, with a mean of 6.31. Well below the gap and above the vibrations, the mean gives a refractive index of 2.512, and the birefringence is 0.975, with the higher index for a field along c. In r²SCAN, whose gaps are usually too narrow, the least direct gap is only 1.17 eV, so the index and the figures that follow from it may be too large. In our tests r²SCAN's ε∞ was 7% above measurement in GaAs, but 29% in Cu₂O, whose band edge has d states.", "Born charges in e, as means over directions: Cu +1.00 (principal values +0.01, +1.31 and +1.68), N1 +1.61 (principal values −0.51, −0.30 and +5.63), N2 −1.30 (principal values −3.33, −0.47 and −0.10).", "The static permittivity is too unsure to count as a result. A vibration at Γ is imaginary, at 134i cm⁻¹, so in r²SCAN+D4 the crystal would distort, unless zero-point motion or heat holds it. The ions' response holds only at a minimum. Moving the atoms along the vibration at 134i cm⁻¹ would lower the space group to I-42d. From the electrons and the real vibrations alone, the static permittivity would be 5.35 in the plane of a and b and 11.5 along c, with a mean of 7.39.", "Optical vibrations at Γ, without the longitudinal shift, run from 134i to 2154 cm⁻¹, and number 45. Other imaginary ones lie at 96i, 68i and 49i cm⁻¹. The lowest one's kinetic energy is 79% N and 21% Cu, and the highest one's 100% N. With the field that a long polar wave brings, the highest frequency in any direction is 2221 cm⁻¹.", "By site, the lowest vibration's kinetic energy is 60% N2, 21% Cu and 19% N1."], "on_the_method": {"caveats": ["In r²SCAN, whose gaps are usually too narrow, the least direct gap is only 1.17 eV, so the index and the figures that follow from it may be too large.", "The static permittivity is too unsure to count as a result. A vibration at Γ is imaginary, at 134i cm⁻¹, so in r²SCAN+D4 the crystal would distort, unless zero-point motion or heat holds it.", "Other imaginary ones lie at 96i, 68i and 49i cm⁻¹."]}}, "run_times": {"this_calculation": ["Our DFT code, r²SCAN+D4 finite-difference Γ-point phonons with their ground state (16 atoms, 160 k-points): 2.2 min on 16 vCPUs (AMD EPYC).", "Our DFT code, r²SCAN DFPT permittivity and Born charges with their ground state (16 atoms, 160 k-points, 768-point k-mesh for the field's response in a reduced basis): 3.0 min on 16 vCPUs (AMD EPYC).", "Together these used 83 vCPU-minutes."]}}